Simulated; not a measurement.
{"formula": "TaCo2", "space_group": "Fd-3m", "property": "magnetic moments under pressure", "method": {"name": "r²SCAN, from cells of slightly less and more volume with the shape and atoms relaxed, at 0 K", "program": "dft", "known_error": "In our tests of r²SCAN on three strongly magnetic metals, the net moment's fall with pressure was within 12% of the measured one in two of them, but three times too small in YFe₂, and in 29 crystals whose d ln m/d ln V was 1 or more, another meta-GGA found no magnetic order in half, and typically differed by a factor of two in the rest."}, "notes": ["The values leave out spin–orbit coupling.", "The remaining notes are on the crystal's structure and ground state.", "A real form can lie above another if it is made at high pressure or temperature. DFT can also misrank two forms, as r²SCAN puts rutile above anatase, and hcp Co above bcc.", "r²SCAN puts the magnetic metals Cr, Fe and Co too low in energy beside many of their compounds, so one that has been made can seem unstable, most of all where that element is among its competing phases.", "r²SCAN can give a metal moments that are too large, or that the real one lacks, and can choose the wrong order."], "caution": "The crystal's structure or ground state is in some doubt; see the notes after the results.", "structure": {"origin_choice": 2, "cell": {"a": 6.754}, "sites": [["Ta", "8a", 0.125, 0.125, 0.125], ["Co", "16d", 0.5, 0.5, 0.5]], "relaxed_in": "r²SCAN", "starting_structure": "a measured one from the Crystallography Open Database"}, "values": {"log_moment_slope_with_log_volume": 1.15, "hydrostatic_bulk_modulus_GPa": 231}, "ground_state": {"method": "r²SCAN", "program": "dft", "energy_above_hull_meV_per_atom": 34, "magnetic_order": "ferromagnetic"}, "notes_on_the_results": {"notes": ["With 2% less and more volume (steps of 0.02 in ln V), and the shape and atoms relaxed, in the same magnetic order, the pressure changes by +4.83 and −4.42 GPa, which is a bulk modulus of 231 GPa.", "The integral of the spin density's size, which is 1.21 μB per atom, changes by −2.30% when squeezed and by +2.30% when stretched, so d ln m/d ln V is 1.15. The net moment changes by −0.047 and +0.047 μB per formula unit.", "The remaining notes are on the crystal's structure and ground state.", "Another structure of this formula, one built by analogy in space group I4/mmm, lies 12 meV per atom below the crystal."]}, "run_times": {"this_property": ["r²SCAN relaxation in a fixed cell, 3 runs (6 atoms, 11×11×11 k-mesh, spin-polarised, 1 step): 8 to 27 s each on 16 vCPUs, summing to 49 s."]}}